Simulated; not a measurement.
{"formula": "La5Y11O24", "space_group": "P1", "property": "band gap under pressure", "method": {"name": "r²SCAN, from cells of slightly less and more volume with the shape and atoms relaxed, at 0 K", "program": "dft", "known_error": "In our tests of r²SCAN on nine mostly stiff crystals without moments, the gap's dE/d ln V was on average 1.0 eV from the measured one and its dE/dP 7 meV per GPa, though a soft crystal's error per GPa can be many times that."}, "notes": ["The remaining notes are on the crystal's structure and ground state.", "The gap in r²SCAN is typically 20 to 30% too narrow, by our tests."], "structure": {"cell": {"a": 9.34, "b": 9.418, "c": 9.416, "alpha": 109.76, "beta": 109.26, "gamma": 109.17}, "sites": [["La", "1a", 0, 0, 0], ["La", "1a", 0.0267, 0.2216, 0.7461], ["La", "1a", 0.2238, 0.6963, 0.9716], ["La", "1a", 0.2813, 0.2559, 0.4734], ["La", "1a", 0.7163, 0.193, 0.9737], ["Y", "1a", 0.2466, 0.9683, 0.7136], ["Y", "1a", 0.2578, 0.4791, 0.2258], ["Y", "1a", 0.4637, 0.7229, 0.6826], ["Y", "1a", 0.498, 0.9391, 0.438], ["Y", "1a", 0.5018, 0.4409, 0.9419], ["Y", "1a", 0.5405, 0.2291, 0.2623], ["Y", "1a", 0.7435, 0.9661, 0.2191], ["Y", "1a", 0.7478, 0.4769, 0.7197], ["Y", "1a", 0.7767, 0.7494, 0.4628], ["Y", "1a", 0.9619, 0.718, 0.1874], ["Y", "1a", 0.9979, 0.5101, 0.5001], ["O", "1a", 0.0044, 0.9486, 0.7365], ["O", "1a", 0.0089, 0.9915, 0.2624], ["O", "1a", 0.0153, 0.731, 0.445], ["O", "1a", 0.2076, 0.4737, 0.4468], ["O", "1a", 0.2206, 0.716, 0.24], ["O", "1a", 0.2526, 0.2018, 0.6923], ["O", "1a", 0.2576, 0.7458, 0.7498], ["O", "1a", 0.293, 0.244, 0.217], ["O", "1a", 0.3012, 0.4862, 0.0012], ["O", "1a", 0.4726, 0.2109, 0.9951], ["O", "1a", 0.4789, 0.9753, 0.6788], ["O", "1a", 0.4868, 0.954, 0.1903], ["O", "1a", 0.5214, 0.7032, 0.4614], ["O", "1a", 0.5223, 0.5224, 0.7377], ["O", "1a", 0.5262, 0.2072, 0.4994], ["O", "1a", 0.7048, 0.6982, 0.1875], ["O", "1a", 0.7056, 0.9229, 0.9499], ["O", "1a", 0.7379, 0.5071, 0.4815], ["O", "1a", 0.7554, 0.4473, 0.956], ["O", "1a", 0.7687, 0.9986, 0.479], ["O", "1a", 0.7958, 0.242, 0.266], ["O", "1a", 0.9727, 0.4365, 0.6996], ["O", "1a", 0.9785, 0.7316, 0.9509], ["O", "1a", 0.9931, 0.2555, 0.9932]], "relaxed_in": "r²SCAN", "starting_structure": "a guess, made by putting other elements into another crystal's structure, and relaxing or resizing it with learned potentials"}, "values": {"gap_slope_with_pressure_meV_per_GPa": 12.8, "gap_slope_with_log_volume_eV": -1.75, "least_direct_gap_slope_with_log_volume_eV": -2.71, "hydrostatic_bulk_modulus_GPa": 136}, "ground_state": {"method": "r²SCAN", "program": "dft", "energy_above_hull_meV_per_atom": 24, "band_gap_eV": 4.05, "magnetic_order": "none"}, "notes_on_the_results": {"notes": ["With 2% less and more volume (steps of 0.02 in ln V), and the shape and atoms relaxed, the pressure changes by +2.85 and −2.61 GPa, which is a bulk modulus of 136 GPa. Each 1% of volume changes a by 0.35%, b by 0.33% and c by 0.33%, and the angles too.", "The r²SCAN gap changes by +34 meV when squeezed and by −36 meV when stretched, so dE/d ln V is −1.75 eV and dE/dP is 12.8 meV per GPa.", "The least direct gap changes by +54 meV when squeezed and by −54 meV when stretched, so its dE/d ln V is −2.71 eV and its dE/dP is 19.9 meV per GPa."]}, "run_times": {"this_property": ["r²SCAN relaxation in a fixed cell, 9 runs (40 atoms, 4×4×4 k-mesh): from 2.0 min (3 steps) to 3.5 min (4 steps) on 16 vCPUs (AMD EPYC), summing to 23 min.", "r²SCAN single point with band energies, 3 runs (40 atoms, 3×3×3 k-mesh): from 79 s (bands at 77 k-points) to 87 s (bands at 70 k-points) on 16 vCPUs (AMD EPYC), summing to 4.2 min.", "Together these used 7.3 vCPU-hours."]}}